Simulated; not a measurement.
{"formula": "AgGaS2", "space_group": "I-42d", "property": "point defect", "of": {"defect": "Co on Ga's site"}, "method": {"name": "r²SCAN supercell at one k-point, searched from several starting structures in PBEsol, corrected for its size, and set against HSE06's band edges, with the energies of the states that are stable or nearly so from a larger supercell of 96 atoms", "program": "VASP 6.6.1, with our DFT code for the band edges and the permittivity, and pydefect 0.10.1 for the correction", "known_error": "Twenty-nine levels of Ti to Cu, nearly all in tetrahedral semiconductors, were 0.2 eV from measured ones on average, but both in gaps of over 3.5 eV were 0.8 too high; formation energies were 0.5 eV off for Schottky and Frenkel pairs, nearly all in halides, and a like calculation of neutral oxygen vacancies was 0.8 eV off; those tests had no larger supercell."}, "notes": ["Charges from +2 to −2 were calculated, in a supercell of 48 atoms whose images lie 10.5 Å apart. There, at one mean-value k-point, away from Γ, VASP relaxed 35 defect structures with PBEsol, and then, with r²SCAN, the best at each charge that the defect held. A relaxation stops, often at its first step in the second functional, once it is predicted to gain under 4 meV more in the first or 8 meV in the second, and that gain is counted. One that runs out of steps may have up to 50 meV left. The size correction (after Kumagai and Oba) uses a static permittivity of 9.0 to 9.1 by axis.", "Where Co has a partly filled d or f shell, its levels are less sure, since r²SCAN misplaces such a shell.", "The remaining notes are on the crystal's structure and ground state.", "r²SCAN puts Cu's and Ag's filled d levels too high, so such a compound's gap is typically 0.6 to 1.1 eV too narrow, and can close."], "caution": "Some of these results are doubtful; see the notes after them.", "values": {"host_band_gap_eV": 2.25, "stable_charges": [0, -1], "transition_levels": [{"charges": "0/-1", "above_valence_band_eV": 0.89, "below_conduction_band_eV": 1.36}], "formation_energy_with_fermi_level_at_valence_band_top_eV": {"+2": 0.73, "+1": 0.84, "0": 0.68, "-1": 1.57, "-2": 4.47}, "formation_energy_with_fermi_level_in_mid_gap_eV": 0.45, "growth_for_these_energies": {"favours_the_defect": "most", "chemical_potentials_from_elements_at_0_K_eV": {"Co": -0.55, "Ga": -1.47}, "in_equilibrium_with": ["solid AgCoS₂ from OQMD"]}, "unpaired_electrons": {"0": 4, "-1": 3}, "capture_of_a_carrier": {"charge_before": 0, "captures": "electron", "zero_phonon_line_eV": 1.35, "relaxation_energy_eV": 0.16, "mean_phonon_energy_meV": null, "huang_rhys_factor": null, "classical_barrier_to_nonradiative_capture_eV": null, "emission_peak_if_radiative_eV": 1.19, "emission_width_at_300_K_eV": 0.22}}, "structure": {"cell": {"a": 5.756, "c": 10.392}, "sites": [["Ag", "4a", 0, 0, 0], ["Ga", "4b", 0, 0, 0.5], ["S", "8d", 0.2893, 0.25, 0.125]], "relaxed_in": "r²SCAN", "starting_structure": "a calculated one from the Materials Project"}, "ground_state": {"method": "r²SCAN", "program": "our DFT code", "energy_above_hull_meV_per_atom": 0, "magnetic_order": "none"}, "notes_on_the_results": {"notes": ["Aligned by the mean electrostatic potential, HSE06's valence-band top lies 0.49 eV below r²SCAN's, and its conduction-band bottom 0.22 eV above r²SCAN's, whose gap is 1.54 eV with the supercell's settings. Unless it is said below, a deep level stays put while those edges move, so its depth changes by that edge's shift.", "With r²SCAN, VASP also relaxed the states that are stable or nearly so in a larger supercell, of 96 atoms whose images lie 13.2 Å apart, and corrected them likewise. That changed their energies by −0.05 eV at +2, −0.05 eV at +1, +0.01 eV at 0 and +0.01 eV at −1. The results include those changes, while the structures, the relaxation that follows a capture and any other state's energy are the first cell's. Counting from the valence-band top, the first cell alone gave (0/−1) at 0.89 eV.", "No positive state was found to be stable in the gap (though the crossing (+2/0) lies only 0.03 eV inside the valence band).", "At a charge of 0, with four unpaired electrons and 71% of the atoms' spin on one Co, it has 4 S at 2.23 Å, where Ga had 4 S at 2.29 Å. At a charge of −1, with three unpaired electrons and 86% of the atoms' spin on one Co, it has 4 S at 2.26 Å, where Ga had 4 S at 2.29 Å.", "At a charge of 0 the defect can capture an electron from the conduction-band bottom, which frees 1.35 eV. The atoms then move, by 1.1 amu^½ Å in mass-weighted distance, and give 0.16 eV to phonons, so the emission peaks at 1.19 eV. Of that relaxation, 0.09 eV is the correction for the cell's size, mostly for the ions' polarisation beyond it. The motion and its forces are only those within the cell. They relax too little within the cell for the phonons' energy to be told from noise, but by a classical estimate the band is 0.22 eV wide at half its height at 300 K. As it came, that energy is 37 meV, for a Huang–Rhys factor of 4.4, which is only for information. The two states' parabolas cross 2.2 eV up, which is the classical barrier to capture without light. Any error in HSE06's gap passes into these energies. This isn't the light of a transition within Co's own d or f shells, which wasn't calculated. With so little relaxation the barrier can't be told from noise either. In our tests in GaN, this method's emission peaks were 0.15 to 0.9 eV too low.", "With the Fermi level less than 0.68 eV below the conduction-band bottom its energy is below zero, so it would form until it had pushed the Fermi level back.", "At a charge of +1, where it isn't stable, the last carriers may be the band's own, which only so small a cell holds near the defect. An electron that might trap itself beside it wasn't sought. Only the nearest neighbours are listed, so longer bonds may be left out.", "The remaining notes are on the crystal's structure and ground state.", "The crystal's relaxation began in space group Cc with 8 atoms in the primitive cell, and ended within 0.03 Å of the higher symmetry of space group I-42d."]}, "run_times": {"this_property": ["Our DFT code, r²SCAN single point, 2 runs (8 atoms): 5 s (60 k-points) and 11 s (245 k-points) on 4 vCPUs (AMD EPYC).", "Our DFT code, HSE06 single point with band energies (8 atoms, 60 k-points, bands at 5 k-points): 75 s on 16 vCPUs (AMD EPYC).", "Our DFT code, r²SCAN single point with band energies (8 atoms, 5×5×5 k-mesh, bands at 4 k-points): 12 s on 4 vCPUs (AMD EPYC).", "Our DFT code, r²SCAN DFPT Γ-point phonons, permittivity and Born charges with their ground state (8 atoms, 100 k-points, further k-points of its own for the field's response): 51 s on 16 vCPUs (AMD EPYC).", "pydefect, finite-size charge corrections, 44 runs: 2 to 4 s each on 4 vCPUs, summing to 1.9 min.", "Its runs, timed or not, include those on the perfect crystal, and any on an element, but not those behind its hull of competing phases."]}}